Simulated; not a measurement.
{"formula": "KAuCl4", "space_group": "P2_1/c", "property": "refractive index and optical absorption", "method": {"name": "r²SCAN+rVV10 by independent particles, moved to HSE06's gap, without excitons, local fields, phonons or spin–orbit coupling", "program": "dft", "known_error": "In our tests on 54 crystals with direct gaps over 1.2 eV, it missed the refractive index measured below the gap by 3% on average, while Abbe numbers were about a quarter too high, and absorption near the edge was often only half the measured."}, "notes": ["If p, d or f levels of Au form a band edge, spin–orbit coupling mixes them, which can brighten a weak or forbidden transition, though not one that parity forbids, and can shrink the spread between polarisations.", "If this gap lies between the filled and the empty d levels of Au, excitations within that shell can absorb light far below it.", "The onsets share the error of HSE06's gap. In our one test on a compound with trivalent Cu, Ag or Au, the mixed-valent AgO, HSE06's gap was a few tenths of an eV narrower than the measured one, though it often overstates other metals' gaps between d levels.", "The remaining notes are on the crystal's structure and ground state.", "In our tests on compounds of Rh, Ir, Pd, Pt or Au with oxygen or a halogen, the gap in r²SCAN+rVV10 was typically 30 to 50% narrower than HSE06's, which may itself be too wide."], "values": {"refractive_index_at_long_wavelengths": 1.95, "electronic_permittivity": 3.79, "refractive_index_at_589_nm": 2.05, "refractive_index_at_589_nm_by_polarisation": {"at 9° from a": 1.86, "along b": 2.07, "nearly perpendicular to the ab plane": 2.2}, "birefringence_at_long_wavelengths": 0.274, "birefringence_at_589_nm": 0.337, "abbe_number": null, "onset_of_direct_absorption_at_1_per_μm_eV": 3.01, "onset_above_band_gap_eV": 0.44, "onset_of_direct_absorption_at_10_per_μm_eV": 3.4, "direct_absorption_at_589_nm_per_μm": 0, "efficiency_of_an_ideal_solar_cell_0.5_μm_thick_by_direct_absorption_percent": 4.6}, "structure": {"cell": {"a": 8.536, "b": 6.308, "c": 12.075, "beta": 96.06}, "sites": [["K", "4e", 0.2085, 0.0503, 0.6816], ["Au", "2a", 0, 0, 0], ["Au", "2b", 0.5, 0, 0], ["Cl", "4e", 0.0995, 0.5492, 0.6831], ["Cl", "4e", 0.1334, 0.7035, 0.9512], ["Cl", "4e", 0.3276, 0.2415, 0.4286], ["Cl", "4e", 0.492, 0.6589, 0.3281]], "relaxed_in": "r²SCAN+rVV10", "starting_structure": "a calculated one from the Materials Project"}, "ground_state": {"method": "r²SCAN+rVV10", "program": "dft", "energy_above_hull_meV_per_atom": 0, "magnetic_order": "none"}, "notes_on_the_results": {"notes": ["Every transition is moved up by 1.00 eV, which makes the least direct gap 2.56 eV, as in HSE06. That is also its band gap.", "The transition across r²SCAN+rVV10's least direct gap, at Γ, is forbidden or nearly so: its Kane energy 2|p|²/m is under 0.01 eV. The first transition at that point whose mean Kane energy is 1 eV or more lies 2.37 eV higher.", "Direct absorption that is under 1 per μm, but can still matter in a thick piece, begins at the least direct gap of 2.56 eV.", "Some polarisation reaches 1 per μm at 2.90 eV, and at 3.03 eV all of them do, a spread of 0.12 eV. The first polarisation lies at 41° from a and the last along b, 90° apart. In between, the strongest absorption falls back to 1.5 per μm, at 3.02 eV.", "Up to 10 eV, the mean ε₂, smoothed by 0.1 eV, has peaks of 3.8 at 4.0 eV, 4.5 at 5.8 eV and 2.8 at 8.3 eV.", "The mean index rises by 0.0997 from 656 to 486 nm, for an Abbe number of 10.5, which doesn't count, since the crystal absorbs at or near those wavelengths.", "Sunlight (AM1.5G) offers 5.5 mA/cm² above the band gap of 2.56 eV, of which a film 500 nm thick on a mirror, with no reflection at its front, absorbs 2.2. With only the radiative loss of a perfect absorber with that gap, a film's efficiency would be 4.6%.", "In hindsight, the test on AgO probably shows no error of HSE06's.", "The remaining notes are on the crystal's structure and ground state.", "The crystal's relaxation began in space group Pc with 24 atoms in the primitive cell, and ended within 0.03 Å of the higher symmetry of space group P2_1/c."]}, "run_times": {"this_property": ["HSE06 single point with band energies (24 atoms, 18 k-points, bands at 6 k-points): 34 s on 32 vCPUs (AMD EPYC).", "r²SCAN+rVV10 single point with independent-particle optics (24 atoms, 32 k-points, 16-point k-mesh for the optics, 228 bands, k·p interpolation between the k-points): 43 s on 16 vCPUs (AMD EPYC).", "r²SCAN+rVV10 single point with independent-particle optics (24 atoms, 32 k-points, 1 k-point for the optics, 43 empty bands): 27 s on 16 vCPUs (AMD EPYC).", "Together these used 37 vCPU-minutes."]}}